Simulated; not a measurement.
{"material": "amorphous Ge₀.₈Mg₀.₂O₁.₈ on 4H-SiC", "family": "amorphous insulators on GaN and silicon carbide", "design": {"channel": "4H-SiC", "host": "Ge", "guest": "Mg", "share": 0.2, "nitrogen": 0}, "what": "one periodic stack of amorphous Ge₀.₈Mg₀.₂O₁.₈ and 4H-SiC(0001), with two interfaces", "formula": "Mg8C120Ge32H24O84Si120", "method": "Quenched from the melt with the learned potential PET-MAD, and partly relaxed in r²SCAN with the channel's inner planes held. The barriers use this stack's line-up, HSE06 edges for the channel, and dielectric-dependent PBE0 edges for the vibrating glass. The channel is two mirrored halves, whose backs are capped with hydrogen and face each other across a gap.", "check_against_measurements": {"summary": "Barriers for holes were compared with 18 photoemission values from three groups, mostly of simple oxides on GaN. A change of insulator within one group's values was 0.63 eV off, against 1.03 eV for predicting no change, but among the metal oxides alone it was hardly better than predicting no change. Barriers for electrons failed the same check (1.6 eV off, no better than no change), and oxynitrides, the interface's own dipole and the other properties are unchecked.", "properties": {"barrier for holes": {"bar": "missed, with an error in a change of 0.63 eV, where 0.5 was allowed and predicting no change gives 1.03", "least_change_taken_as_resolved": "0.65 eV"}}, "failed": {"barrier for electrons": "an error in a change of 1.63 eV, against a bar of 0.50 and 1.60 for predicting no change"}}, "known_limit": "Against 12 measured cases on GaN and SiC, ten of this method's conduction edges were within about 0.8 eV, as often high as low. MgO's was about 3 eV too low, and that of an oxide of Al and Ti 1.5 eV too high. So a change in the barrier for electrons between insulators was no better than predicting none.", "caveats": ["By our own rule, a cell is partly crystallised if its cations' strongest Bragg peak is over half a perfect crystal's. Glassy ones have 0.15 to 0.4 of it, and some lie between.", "The hybrid's gaps of these glasses can miss those of real films by about 2 eV either way. Silica's is 9.9 eV against a measured 8.9 (Afanas'ev and Stesmans, 2000), and MgO's barriers on GaN are 2.3 eV for holes and 0.1 for electrons, against a measured 1.2 and 2.8 (Supardan and colleagues, 2019)."], "quench_ps": 14.4, "partly_crystallised": false, "strongest_bragg_peak_of_the_cations": 0.206, "barriers_ev": {"electrons": 0.039, "holes": 2.91}, "r2scan_gap_at_one_k_point_ev": 2.481, "largest_force_left_ev_angstrom": 0.048, "structure_from_learned_potential": {"lattice_angstrom": [[9.228, 5.328, 0.0], [-9.228, 5.328, 0.0], [0.0, 0.0, 47.897]], "sites_fractional": [["Si", 0.9996, 0.5018, 0.5723], ["Si", 0.1721, 0.8358, 0.572], ["Si", 0.0015, 0.0035, 0.5708], ["Si", 0.1643, 0.3354, 0.5724], ["Si", 0.3371, 0.6679, 0.5734], ["Si", 0.3329, 0.1697, 0.5719], ["Si", 0.5006, 0.5004, 0.573], ["Si", 0.6697, 0.84, 0.573], ["Si", 0.4947, 0.9987, 0.5737], ["Si", 0.6712, 0.3415, 0.5735], ["Si", 0.8375, 0.6703, 0.5712], ["Si", 0.8323, 0.1662, 0.5716], ["C", 0.1687, 0.6674, 0.5595], ["C", 0.334, 0.0034, 0.5588], ["C", 0.1671, 0.1701, 0.5589], ["C", 0.3342, 0.4996, 0.5596], ["C", 0.5022, 0.8368, 0.5596], ["C", 0.5024, 0.3356, 0.5597], ["C", 0.6675, 0.6697, 0.5602], ["C", 0.8348, 0.0017, 0.5581], ["C", 0.6644, 0.1689, 0.561], ["C", 0.8349, 0.5029, 0.5584], ["C", 0.0042, 0.8371, 0.559], ["C", 0.9988, 0.335, 0.5591], ["Si", 0.167, 0.6667, 0.52], ["Si", 0.3337, 0.0005, 0.5197], ["Si", 0.1667, 0.1675, 0.5195], ["Si", 0.3335, 0.4999, 0.5201], ["Si", 0.5004, 0.8341, 0.5202], ["Si", 0.5007, 0.3338, 0.52], ["Si", 0.6663, 0.6672, 0.5201], ["Si", 0.8332, 1.0, 0.5193], ["Si", 0.6657, 0.167, 0.5205], ["Si", 0.8334, 0.5001, 0.5194], ["Si", 0.0009, 0.8339, 0.5195], ["Si", 0.9999, 0.3338, 0.5197], ["C", 0.1667, 0.5, 0.5066], ["C", 0.3333, 0.8333, 0.5066], ["C", 0.1667, 1.0, 0.5066], ["C", 0.3333, 0.3333, 0.5066], ["C", 0.5, 0.6667, 0.5066], ["C", 0.5, 0.1667, 0.5066], ["C", 0.6667, 0.5, 0.5066], ["C", 0.8333, 0.8333, 0.5066], ["C", 0.6667, 1.0, 0.5066], ["C", 0.8333, 0.3333, 0.5066], ["C", 0.0, 0.6667, 0.5066], ["C", 0.0, 0.1667, 0.5066], ["Si", 0.1667, 0.5, 0.467], ["Si", 0.3333, 0.8333, 0.467], ["Si", 0.1667, 1.0, 0.467], ["Si", 0.3333, 0.3333, 0.467], ["Si", 0.5, 0.6667, 0.467], ["Si", 0.5, 0.1667, 0.467], ["Si", 0.6667, 0.5, 0.467], ["Si", 0.8333, 0.8333, 0.467], ["Si", 0.6667, 1.0, 0.467], ["Si", 0.8333, 0.3333, 0.467], ["Si", 0.0, 0.6667, 0.467], ["Si", 0.0, 0.1667, 0.467], ["C", 0.1667, 0.6667, 0.4538], ["C", 0.3333, 0.0, 0.4538], ["C", 0.1667, 0.1667, 0.4538], ["C", 0.3333, 0.5, 0.4538], ["C", 0.5, 0.8333, 0.4538], ["C", 0.5, 0.3333, 0.4538], ["C", 0.6667, 0.6667, 0.4538], ["C", 0.8333, 0.0, 0.4538], ["C", 0.6667, 0.1667, 0.4538], ["C", 0.8333, 0.5, 0.4538], ["C", 0.0, 0.8333, 0.4538], ["C", 0.0, 0.3333, 0.4538], ["Si", 0.1667, 0.6667, 0.4144], ["Si", 0.3333, 0.0, 0.4144], ["Si", 0.1667, 0.1667, 0.4144], ["Si", 0.3333, 0.5, 0.4144], ["Si", 0.5, 0.8333, 0.4144], ["Si", 0.5, 0.3333, 0.4144], ["Si", 0.6667, 0.6667, 0.4144], ["Si", 0.8333, 0.0, 0.4144], ["Si", 0.6667, 0.1667, 0.4144], ["Si", 0.8333, 0.5, 0.4144], ["Si", 0.0, 0.8333, 0.4144], ["Si", 0.0, 0.3333, 0.4144], ["C", 1.0, 0.5, 0.4014], ["C", 0.1667, 0.8333, 0.4014], ["C", 0.0, 0.0, 0.4014], ["C", 0.1667, 0.3333, 0.4014], ["C", 0.3333, 0.6667, 0.4014], ["C", 0.3333, 0.1667, 0.4014], ["C", 0.5, 0.5, 0.4014], ["C", 0.6667, 0.8333, 0.4014], ["C", 0.5, 1.0, 0.4014], ["C", 0.6667, 0.3333, 0.4014], ["C", 0.8333, 0.6667, 0.4014], ["C", 0.8333, 0.1667, 0.4014], ["Si", 1.0, 0.5, 0.3619], ["Si", 0.1667, 0.8333, 0.3619], ["Si", 0.0, 0.0, 0.3619], ["Si", 0.1667, 0.3333, 0.3619], ["Si", 0.3333, 0.6667, 0.3619], ["Si", 0.3333, 0.1667, 0.3619], ["Si", 0.5, 0.5, 0.3619], ["Si", 0.6667, 0.8333, 0.3619], ["Si", 0.5, 1.0, 0.3619], ["Si", 0.6667, 0.3333, 0.3619], ["Si", 0.8333, 0.6667, 0.3619], ["Si", 0.8333, 0.1667, 0.3619], ["C", 0.1667, 0.6667, 0.3487], ["C", 0.3333, 0.0, 0.3487], ["C", 0.1667, 0.1667, 0.3487], ["C", 0.3333, 0.5, 0.3487], ["C", 0.5, 0.8333, 0.3487], ["C", 0.5, 0.3333, 0.3487], ["C", 0.6667, 0.6667, 0.3487], ["C", 0.8333, 0.0, 0.3487], ["C", 0.6667, 0.1667, 0.3487], ["C", 0.8333, 0.5, 0.3487], ["C", 0.0, 0.8333, 0.3487], ["C", 0.0, 0.3333, 0.3487], ["H", 0.1667, 0.6667, 0.3264], ["H", 0.3333, 0.0, 0.3264], ["H", 0.1667, 0.1667, 0.3264], ["H", 0.3333, 0.5, 0.3264], ["H", 0.5, 0.8333, 0.3264], ["H", 0.5, 0.3333, 0.3264], ["H", 0.6667, 0.6667, 0.3264], ["H", 0.8333, 0.0, 0.3264], ["H", 0.6667, 0.1667, 0.3264], ["H", 0.8333, 0.5, 0.3264], ["H", 0.0, 0.8333, 0.3264], ["H", 0.0, 0.3333, 0.3264], ["Si", 0.0021, 0.5025, 0.001], ["Si", 0.1701, 0.8385, 0.0007], ["Si", 0.005, 0.0097, 0.9988], ["Si", 0.1704, 0.338, 0.9991], ["Si", 0.3355, 0.6706, 0.001], ["Si", 0.3414, 0.175, 0.9997], ["Si", 0.5032, 0.5094, 0.9987], ["Si", 0.6709, 0.8399, 0.9991], ["Si", 0.5023, 0.0015, 0.0018], ["Si", 0.6702, 0.3381, 0.0014], ["Si", 0.8347, 0.6718, 0.0011], ["Si", 0.8366, 0.1702, 0.9984], ["C", 0.1677, 0.67, 0.0135], ["C", 0.3363, 0.0048, 0.0135], ["C", 0.1719, 0.1714, 0.0125], ["C", 0.3364, 0.5047, 0.0129], ["C", 0.5023, 0.8358, 0.0139], ["C", 0.5051, 0.3422, 0.0128], ["C", 0.6689, 0.6716, 0.0131], ["C", 0.8382, 0.0055, 0.0128], ["C", 0.6683, 0.1698, 0.013], ["C", 0.8363, 0.5047, 0.0139], ["C", 0.003, 0.8398, 0.0121], ["C", 0.0024, 0.3366, 0.0129], ["Si", 0.1667, 0.6669, 0.0528], ["Si", 0.3337, 0.0009, 0.0527], ["Si", 0.1671, 0.1672, 0.0521], ["Si", 0.334, 0.5007, 0.0523], ["Si", 0.5006, 0.8335, 0.0528], ["Si", 0.5007, 0.3352, 0.0524], ["Si", 0.6666, 0.6673, 0.0524], ["Si", 0.8345, 0.0012, 0.052], ["Si", 0.6671, 0.167, 0.0526], ["Si", 0.8337, 0.5006, 0.053], ["Si", 0.0004, 0.8349, 0.0523], ["Si", 0.0003, 0.3335, 0.0522], ["C", 0.1667, 0.5, 0.0656], ["C", 0.3333, 0.8333, 0.0656], ["C", 0.1667, 1.0, 0.0656], ["C", 0.3333, 0.3333, 0.0656], ["C", 0.5, 0.6667, 0.0656], ["C", 0.5, 0.1667, 0.0656], ["C", 0.6667, 0.5, 0.0656], ["C", 0.8333, 0.8333, 0.0656], ["C", 0.6667, 1.0, 0.0656], ["C", 0.8333, 0.3333, 0.0656], ["C", 0.0, 0.6667, 0.0656], ["C", 0.0, 0.1667, 0.0656], ["Si", 0.1667, 0.5, 0.1051], ["Si", 0.3333, 0.8333, 0.1051], ["Si", 0.1667, 1.0, 0.1051], ["Si", 0.3333, 0.3333, 0.1051], ["Si", 0.5, 0.6667, 0.1051], ["Si", 0.5, 0.1667, 0.1051], ["Si", 0.6667, 0.5, 0.1051], ["Si", 0.8333, 0.8333, 0.1051], ["Si", 0.6667, 1.0, 0.1051], ["Si", 0.8333, 0.3333, 0.1051], ["Si", 0.0, 0.6667, 0.1051], ["Si", 0.0, 0.1667, 0.1051], ["C", 0.1667, 0.6667, 0.1183], ["C", 0.3333, 0.0, 0.1183], ["C", 0.1667, 0.1667, 0.1183], ["C", 0.3333, 0.5, 0.1183], ["C", 0.5, 0.8333, 0.1183], ["C", 0.5, 0.3333, 0.1183], ["C", 0.6667, 0.6667, 0.1183], ["C", 0.8333, 0.0, 0.1183], ["C", 0.6667, 0.1667, 0.1183], ["C", 0.8333, 0.5, 0.1183], ["C", 0.0, 0.8333, 0.1183], ["C", 0.0, 0.3333, 0.1183], ["Si", 0.1667, 0.6667, 0.1577], ["Si", 0.3333, 0.0, 0.1577], ["Si", 0.1667, 0.1667, 0.1577], ["Si", 0.3333, 0.5, 0.1577], ["Si", 0.5, 0.8333, 0.1577], ["Si", 0.5, 0.3333, 0.1577], ["Si", 0.6667, 0.6667, 0.1577], ["Si", 0.8333, 0.0, 0.1577], ["Si", 0.6667, 0.1667, 0.1577], ["Si", 0.8333, 0.5, 0.1577], ["Si", 0.0, 0.8333, 0.1577], ["Si", 0.0, 0.3333, 0.1577], ["C", 1.0, 0.5, 0.1707], ["C", 0.1667, 0.8333, 0.1707], ["C", 0.0, 0.0, 0.1707], ["C", 0.1667, 0.3333, 0.1707], ["C", 0.3333, 0.6667, 0.1707], ["C", 0.3333, 0.1667, 0.1707], ["C", 0.5, 0.5, 0.1707], ["C", 0.6667, 0.8333, 0.1707], ["C", 0.5, 1.0, 0.1707], ["C", 0.6667, 0.3333, 0.1707], ["C", 0.8333, 0.6667, 0.1707], ["C", 0.8333, 0.1667, 0.1707], ["Si", 1.0, 0.5, 0.2103], ["Si", 0.1667, 0.8333, 0.2103], ["Si", 0.0, 0.0, 0.2103], ["Si", 0.1667, 0.3333, 0.2103], ["Si", 0.3333, 0.6667, 0.2103], ["Si", 0.3333, 0.1667, 0.2103], ["Si", 0.5, 0.5, 0.2103], ["Si", 0.6667, 0.8333, 0.2103], ["Si", 0.5, 1.0, 0.2103], ["Si", 0.6667, 0.3333, 0.2103], ["Si", 0.8333, 0.6667, 0.2103], ["Si", 0.8333, 0.1667, 0.2103], ["C", 0.1667, 0.6667, 0.2234], ["C", 0.3333, 0.0, 0.2234], ["C", 0.1667, 0.1667, 0.2234], ["C", 0.3333, 0.5, 0.2234], ["C", 0.5, 0.8333, 0.2234], ["C", 0.5, 0.3333, 0.2234], ["C", 0.6667, 0.6667, 0.2234], ["C", 0.8333, 0.0, 0.2234], ["C", 0.6667, 0.1667, 0.2234], ["C", 0.8333, 0.5, 0.2234], ["C", 0.0, 0.8333, 0.2234], ["C", 0.0, 0.3333, 0.2234], ["H", 0.1667, 0.6667, 0.2458], ["H", 0.3333, 0.0, 0.2458], ["H", 0.1667, 0.1667, 0.2458], ["H", 0.3333, 0.5, 0.2458], ["H", 0.5, 0.8333, 0.2458], ["H", 0.5, 0.3333, 0.2458], ["H", 0.6667, 0.6667, 0.2458], ["H", 0.8333, 0.0, 0.2458], ["H", 0.6667, 0.1667, 0.2458], ["H", 0.8333, 0.5, 0.2458], ["H", 0.0, 0.8333, 0.2458], ["H", 0.0, 0.3333, 0.2458], ["O", 0.1862, 0.8423, 0.9662], ["Mg", 0.1333, 0.4213, 0.9351], ["O", 0.2673, 0.5945, 0.733], ["O", 0.0011, 0.6729, 0.6464], ["Ge", 0.0001, 0.8798, 0.8739], ["Ge", 0.8494, 0.5453, 0.7712], ["O", 0.7569, 0.7341, 0.6999], ["O", 0.1788, 0.4842, 0.656], ["O", 0.2806, 0.7536, 0.6544], ["O", 0.9843, 0.4951, 0.6066], ["O", 0.5023, 0.6248, 0.8644], ["Ge", 0.3286, 0.5515, 0.8768], ["O", 0.0693, 0.5322, 0.9101], ["Ge", 0.4915, 0.5376, 0.9284], ["Ge", 0.413, 0.2037, 0.9304], ["O", 0.0602, 0.8325, 0.8411], ["O", 0.2223, 0.2613, 0.6569], ["O", 0.4134, 0.9309, 0.8244], ["O", 0.1978, 0.9091, 0.7877], ["O", 0.814, 0.2579, 0.9072], ["Ge", 0.0292, 0.8526, 0.8063], ["O", 0.9506, 0.9532, 0.7966], ["O", 0.8057, 0.5081, 0.9171], ["O", 0.4991, 0.496, 0.6075], ["O", 0.1419, 0.1026, 0.7508], ["Ge", 0.6923, 0.7592, 0.6673], ["O", 0.1741, 0.3411, 0.966], ["Ge", 0.3378, 0.8392, 0.9521], ["Ge", 0.8481, 0.0121, 0.6237], ["Ge", 0.0988, 0.5978, 0.6606], ["Ge", 0.2962, 0.815, 0.7986], ["O", 0.9959, 0.0025, 0.6058], ["O", 0.5888, 0.8471, 0.6667], ["O", 0.9477, 0.9291, 0.9112], ["O", 0.8739, 0.4104, 0.7939], ["O", 0.8284, 0.1713, 0.9652], ["O", 0.3307, 0.5343, 0.9147], ["Ge", 0.3063, 0.1757, 0.6418], ["Ge", 0.0817, 0.073, 0.9306], ["Ge", 0.1816, 0.7135, 0.8952], ["O", 0.903, 0.4751, 0.8603], ["O", 0.0048, 0.0145, 0.964], ["O", 0.938, 0.1503, 0.6509], ["Ge", 0.8372, 0.3116, 0.6903], ["Mg", 0.6759, 0.1647, 0.9434], ["Ge", 0.8883, 0.4408, 0.8943], ["O", 0.0678, 0.6326, 0.6964], ["O", 0.6335, 0.1252, 0.86], ["O", 0.6886, 0.3485, 0.9662], ["O", 0.0683, 0.7832, 0.8937], ["O", 0.6893, 0.8606, 0.6073], ["O", 0.9056, 0.4113, 0.6592], ["O", 0.8293, 0.9614, 0.7439], ["O", 0.724, 0.1265, 0.6921], ["Mg", 0.016, 0.8491, 0.6289], ["Mg", 0.2888, 0.0596, 0.7557], ["O", 0.744, 0.3922, 0.7084], ["O", 0.2188, 0.9896, 0.649], ["Ge", 0.5648, 0.4628, 0.6384], ["O", 0.3312, 0.8204, 0.9167], ["O", 0.4954, 0.9902, 0.9668], ["O", 0.831, 0.1504, 0.6053], ["O", 0.5058, 0.5224, 0.9646], ["Mg", 0.3907, 0.6508, 0.6429], ["Mg", 0.7687, 0.8651, 0.9331], ["O", 0.1793, 0.8443, 0.6063], ["Ge", 0.7407, 0.7783, 0.7363], ["Mg", 0.9908, 0.5524, 0.8251], ["Ge", 0.4254, 0.7644, 0.7391], ["Ge", 0.6587, 0.7902, 0.8746], ["O", 0.6877, 0.376, 0.6079], ["O", 0.22, 0.3789, 0.8632], ["O", 0.4581, 0.8897, 0.7129], ["O", 0.5338, 0.5944, 0.6578], ["O", 0.9928, 0.3545, 0.7114], ["O", 0.2373, 0.0791, 0.9191], ["Ge", 0.6337, 0.286, 0.7387], ["Mg", 0.8642, 0.6158, 0.7077], ["O", 0.3461, 0.6694, 0.6062], ["O", 0.4716, 0.9877, 0.6077], ["O", 0.8499, 0.8718, 0.649], ["O", 0.1793, 0.6446, 0.8083], ["O", 0.4808, 0.2929, 0.654], ["O", 0.3289, 0.6813, 0.9665], ["Ge", 0.8379, 0.5123, 0.9523], ["O", 0.9109, 0.6618, 0.8004], ["O", 0.8344, 0.6613, 0.9664], ["O", 0.0824, 0.2276, 0.9139], ["O", 0.4694, 0.0291, 0.6599], ["O", 0.9906, 0.5049, 0.9658], ["O", 0.3281, 0.1758, 0.6057], ["O", 0.8559, 0.6737, 0.6052], ["O", 0.4569, 0.1686, 0.7343], ["Ge", 0.0888, 0.5323, 0.7242], ["O", 0.9229, 0.1824, 0.8626], ["O", 0.5563, 0.7106, 0.7427], ["O", 0.9755, 0.2157, 0.7771], ["O", 0.2625, 0.669, 0.8682], ["O", 0.8136, 0.7813, 0.8661], ["O", 0.6562, 0.8917, 0.8446], ["Ge", 0.1008, 0.3046, 0.6411], ["O", 0.6329, 0.6913, 0.9131], ["Ge", 0.5965, 0.0053, 0.8316], ["Ge", 0.5565, 0.9781, 0.6829], ["Ge", 0.9837, 0.0627, 0.7659], ["O", 0.6686, 0.8413, 0.9663], ["O", 0.5234, 0.1425, 0.9205], ["Ge", 0.7611, 0.1179, 0.8813], ["O", 0.9875, 0.5754, 0.7468], ["O", 0.1117, 0.0698, 0.8661], ["O", 0.7388, 0.5394, 0.6522], ["O", 0.6987, 0.0957, 0.8028], ["O", 0.3618, 0.1891, 0.9663], ["O", 0.403, 0.8499, 0.7682], ["O", 0.4671, 0.3743, 0.9158], ["Ge", 0.0872, 0.2118, 0.876], ["Ge", 0.8531, 0.5225, 0.6257], ["O", 0.6667, 0.4236, 0.7631], ["Ge", 0.8229, 0.2341, 0.7817], ["Ge", 0.3311, 0.9146, 0.6337], ["O", 0.7389, 0.2102, 0.7494], ["O", 0.1553, 0.3326, 0.6064], ["O", 0.7015, 0.95, 0.8989], ["O", 0.8339, 0.6892, 0.7464]]}, "structure_after_r2scan": {"lattice_angstrom": [[9.228, 5.328, 0.0], [-9.228, 5.328, 0.0], [0.0, 0.0, 47.897]], "sites_fractional": [["Si", 0.9972, 0.498, 0.572], ["Si", 0.1685, 0.8311, 0.5719], ["Si", 0.9987, 0.9994, 0.5707], ["Si", 0.1621, 0.3317, 0.5722], ["Si", 0.3345, 0.6647, 0.5732], ["Si", 0.3297, 0.1651, 0.5716], ["Si", 0.4975, 0.496, 0.5723], ["Si", 0.6662, 0.8358, 0.5726], ["Si", 0.4913, 0.9947, 0.5739], ["Si", 0.6672, 0.3372, 0.573], ["Si", 0.8342, 0.6662, 0.5712], ["Si", 0.8301, 0.1625, 0.5716], ["C", 0.1661, 0.6638, 0.5594], ["C", 0.331, 0.9994, 0.5589], ["C", 0.1645, 0.1665, 0.5589], ["C", 0.3316, 0.4967, 0.5595], ["C", 0.4994, 0.8337, 0.5595], ["C", 0.499, 0.3313, 0.5594], ["C", 0.665, 0.6661, 0.5602], ["C", 0.8324, 0.9983, 0.558], ["C", 0.6622, 0.1656, 0.5612], ["C", 0.8323, 0.4994, 0.5584], ["C", 0.0011, 0.8333, 0.5591], ["C", 0.9967, 0.3317, 0.5591], ["Si", 0.1666, 0.666, 0.5199], ["Si", 0.3331, 0.9998, 0.5197], ["Si", 0.1662, 0.1668, 0.5195], ["Si", 0.333, 0.4993, 0.52], ["Si", 0.5, 0.8337, 0.5201], ["Si", 0.5, 0.3328, 0.5198], ["Si", 0.666, 0.6666, 0.52], ["Si", 0.833, 0.9996, 0.5192], ["Si", 0.6652, 0.1663, 0.5204], ["Si", 0.8331, 0.4996, 0.5194], ["Si", 0.0005, 0.8333, 0.5195], ["Si", 0.9996, 0.3332, 0.5197], ["C", 0.1667, 0.5, 0.5066], ["C", 0.3333, 0.8333, 0.5066], ["C", 0.1667, 1.0, 0.5066], ["C", 0.3333, 0.3333, 0.5066], ["C", 0.5, 0.6667, 0.5066], ["C", 0.5, 0.1667, 0.5066], ["C", 0.6667, 0.5, 0.5066], ["C", 0.8333, 0.8333, 0.5066], ["C", 0.6667, 1.0, 0.5066], ["C", 0.8333, 0.3333, 0.5066], ["C", 0.0, 0.6667, 0.5066], ["C", 0.0, 0.1667, 0.5066], ["Si", 0.1667, 0.5, 0.467], ["Si", 0.3333, 0.8333, 0.467], ["Si", 0.1667, 1.0, 0.467], ["Si", 0.3333, 0.3333, 0.467], ["Si", 0.5, 0.6667, 0.467], ["Si", 0.5, 0.1667, 0.467], ["Si", 0.6667, 0.5, 0.467], ["Si", 0.8333, 0.8333, 0.467], ["Si", 0.6667, 1.0, 0.467], ["Si", 0.8333, 0.3333, 0.467], ["Si", 0.0, 0.6667, 0.467], ["Si", 0.0, 0.1667, 0.467], ["C", 0.1667, 0.6667, 0.4538], ["C", 0.3333, 0.0, 0.4538], ["C", 0.1667, 0.1667, 0.4538], ["C", 0.3333, 0.5, 0.4538], ["C", 0.5, 0.8333, 0.4538], ["C", 0.5, 0.3333, 0.4538], ["C", 0.6667, 0.6667, 0.4538], ["C", 0.8333, 0.0, 0.4538], ["C", 0.6667, 0.1667, 0.4538], ["C", 0.8333, 0.5, 0.4538], ["C", 0.0, 0.8333, 0.4538], ["C", 0.0, 0.3333, 0.4538], ["Si", 0.1667, 0.6667, 0.4144], ["Si", 0.3333, 0.0, 0.4144], ["Si", 0.1667, 0.1667, 0.4144], ["Si", 0.3333, 0.5, 0.4144], ["Si", 0.5, 0.8333, 0.4144], ["Si", 0.5, 0.3333, 0.4144], ["Si", 0.6667, 0.6667, 0.4144], ["Si", 0.8333, 0.0, 0.4144], ["Si", 0.6667, 0.1667, 0.4144], ["Si", 0.8333, 0.5, 0.4144], ["Si", 0.0, 0.8333, 0.4144], ["Si", 0.0, 0.3333, 0.4144], ["C", 1.0, 0.5, 0.4014], ["C", 0.1667, 0.8333, 0.4014], ["C", 0.0, 0.0, 0.4014], ["C", 0.1667, 0.3333, 0.4014], ["C", 0.3333, 0.6667, 0.4014], ["C", 0.3333, 0.1667, 0.4014], ["C", 0.5, 0.5, 0.4014], ["C", 0.6667, 0.8333, 0.4014], ["C", 0.5, 1.0, 0.4014], ["C", 0.6667, 0.3333, 0.4014], ["C", 0.8333, 0.6667, 0.4014], ["C", 0.8333, 0.1667, 0.4014], ["Si", 1.0, 0.5, 0.3619], ["Si", 0.1667, 0.8333, 0.3619], ["Si", 0.0, 0.0, 0.3619], ["Si", 0.1667, 0.3333, 0.3619], ["Si", 0.3333, 0.6667, 0.3619], ["Si", 0.3333, 0.1667, 0.3619], ["Si", 0.5, 0.5, 0.3619], ["Si", 0.6667, 0.8333, 0.3619], ["Si", 0.5, 1.0, 0.3619], ["Si", 0.6667, 0.3333, 0.3619], ["Si", 0.8333, 0.6667, 0.3619], ["Si", 0.8333, 0.1667, 0.3619], ["C", 0.1667, 0.6667, 0.3487], ["C", 0.3333, 0.0, 0.3487], ["C", 0.1667, 0.1667, 0.3487], ["C", 0.3333, 0.5, 0.3487], ["C", 0.5, 0.8333, 0.3487], ["C", 0.5, 0.3333, 0.3487], ["C", 0.6667, 0.6667, 0.3487], ["C", 0.8333, 0.0, 0.3487], ["C", 0.6667, 0.1667, 0.3487], ["C", 0.8333, 0.5, 0.3487], ["C", 0.0, 0.8333, 0.3487], ["C", 0.0, 0.3333, 0.3487], ["H", 0.1667, 0.6667, 0.3264], ["H", 0.3333, 0.0, 0.3264], ["H", 0.1667, 0.1667, 0.3264], ["H", 0.3333, 0.5, 0.3264], ["H", 0.5, 0.8333, 0.3264], ["H", 0.5, 0.3333, 0.3264], ["H", 0.6667, 0.6667, 0.3264], ["H", 0.8333, 0.0, 0.3264], ["H", 0.6667, 0.1667, 0.3264], ["H", 0.8333, 0.5, 0.3264], ["H", 0.0, 0.8333, 0.3264], ["H", 0.0, 0.3333, 0.3264], ["Si", 0.0, 0.5001, 0.0009], ["Si", 0.1688, 0.8339, 0.0004], ["Si", 0.0029, 0.0034, 0.9989], ["Si", 0.1685, 0.3346, 0.9987], ["Si", 0.3345, 0.666, 0.0011], ["Si", 0.3374, 0.169, 0.9996], ["Si", 0.4997, 0.5031, 0.999], ["Si", 0.6691, 0.8366, 0.9989], ["Si", 0.4985, 0.9953, 0.0015], ["Si", 0.6657, 0.3321, 0.0014], ["Si", 0.8315, 0.667, 0.0009], ["Si", 0.8379, 0.17, 0.9982], ["C", 0.1663, 0.6664, 0.0134], ["C", 0.3342, 0.0008, 0.0134], ["C", 0.1693, 0.1673, 0.0123], ["C", 0.3343, 0.5002, 0.0129], ["C", 0.5013, 0.8323, 0.0139], ["C", 0.5016, 0.3365, 0.0128], ["C", 0.6668, 0.6679, 0.0128], ["C", 0.837, 0.0036, 0.0123], ["C", 0.6668, 0.1649, 0.0123], ["C", 0.8331, 0.5007, 0.0135], ["C", 0.0007, 0.8342, 0.0119], ["C", 0.0013, 0.3349, 0.0129], ["Si", 0.1665, 0.6662, 0.0527], ["Si", 0.3332, 0.0001, 0.0527], ["Si", 0.1668, 0.1666, 0.052], ["Si", 0.3336, 0.4999, 0.0523], ["Si", 0.5005, 0.8329, 0.0528], ["Si", 0.5, 0.3342, 0.0524], ["Si", 0.6663, 0.6668, 0.0523], ["Si", 0.8343, 0.0011, 0.0519], ["Si", 0.6667, 0.1658, 0.0524], ["Si", 0.8331, 0.5001, 0.0529], ["Si", 0.0001, 0.8338, 0.0523], ["Si", 0.0003, 0.3333, 0.0522], ["C", 0.1667, 0.5, 0.0656], ["C", 0.3333, 0.8333, 0.0656], ["C", 0.1667, 1.0, 0.0656], ["C", 0.3333, 0.3333, 0.0656], ["C", 0.5, 0.6667, 0.0656], ["C", 0.5, 0.1667, 0.0656], ["C", 0.6667, 0.5, 0.0656], ["C", 0.8333, 0.8333, 0.0656], ["C", 0.6667, 1.0, 0.0656], ["C", 0.8333, 0.3333, 0.0656], ["C", 0.0, 0.6667, 0.0656], ["C", 0.0, 0.1667, 0.0656], ["Si", 0.1667, 0.5, 0.1051], ["Si", 0.3333, 0.8333, 0.1051], ["Si", 0.1667, 1.0, 0.1051], ["Si", 0.3333, 0.3333, 0.1051], ["Si", 0.5, 0.6667, 0.1051], ["Si", 0.5, 0.1667, 0.1051], ["Si", 0.6667, 0.5, 0.1051], ["Si", 0.8333, 0.8333, 0.1051], ["Si", 0.6667, 1.0, 0.1051], ["Si", 0.8333, 0.3333, 0.1051], ["Si", 0.0, 0.6667, 0.1051], ["Si", 0.0, 0.1667, 0.1051], ["C", 0.1667, 0.6667, 0.1183], ["C", 0.3333, 0.0, 0.1183], ["C", 0.1667, 0.1667, 0.1183], ["C", 0.3333, 0.5, 0.1183], ["C", 0.5, 0.8333, 0.1183], ["C", 0.5, 0.3333, 0.1183], ["C", 0.6667, 0.6667, 0.1183], ["C", 0.8333, 0.0, 0.1183], ["C", 0.6667, 0.1667, 0.1183], ["C", 0.8333, 0.5, 0.1183], ["C", 0.0, 0.8333, 0.1183], ["C", 0.0, 0.3333, 0.1183], ["Si", 0.1667, 0.6667, 0.1577], ["Si", 0.3333, 0.0, 0.1577], ["Si", 0.1667, 0.1667, 0.1577], ["Si", 0.3333, 0.5, 0.1577], ["Si", 0.5, 0.8333, 0.1577], ["Si", 0.5, 0.3333, 0.1577], ["Si", 0.6667, 0.6667, 0.1577], ["Si", 0.8333, 0.0, 0.1577], ["Si", 0.6667, 0.1667, 0.1577], ["Si", 0.8333, 0.5, 0.1577], ["Si", 0.0, 0.8333, 0.1577], ["Si", 0.0, 0.3333, 0.1577], ["C", 1.0, 0.5, 0.1707], ["C", 0.1667, 0.8333, 0.1707], ["C", 0.0, 0.0, 0.1707], ["C", 0.1667, 0.3333, 0.1707], ["C", 0.3333, 0.6667, 0.1707], ["C", 0.3333, 0.1667, 0.1707], ["C", 0.5, 0.5, 0.1707], ["C", 0.6667, 0.8333, 0.1707], ["C", 0.5, 1.0, 0.1707], ["C", 0.6667, 0.3333, 0.1707], ["C", 0.8333, 0.6667, 0.1707], ["C", 0.8333, 0.1667, 0.1707], ["Si", 1.0, 0.5, 0.2103], ["Si", 0.1667, 0.8333, 0.2103], ["Si", 0.0, 0.0, 0.2103], ["Si", 0.1667, 0.3333, 0.2103], ["Si", 0.3333, 0.6667, 0.2103], ["Si", 0.3333, 0.1667, 0.2103], ["Si", 0.5, 0.5, 0.2103], ["Si", 0.6667, 0.8333, 0.2103], ["Si", 0.5, 1.0, 0.2103], ["Si", 0.6667, 0.3333, 0.2103], ["Si", 0.8333, 0.6667, 0.2103], ["Si", 0.8333, 0.1667, 0.2103], ["C", 0.1667, 0.6667, 0.2234], ["C", 0.3333, 0.0, 0.2234], ["C", 0.1667, 0.1667, 0.2234], ["C", 0.3333, 0.5, 0.2234], ["C", 0.5, 0.8333, 0.2234], ["C", 0.5, 0.3333, 0.2234], ["C", 0.6667, 0.6667, 0.2234], ["C", 0.8333, 0.0, 0.2234], ["C", 0.6667, 0.1667, 0.2234], ["C", 0.8333, 0.5, 0.2234], ["C", 0.0, 0.8333, 0.2234], ["C", 0.0, 0.3333, 0.2234], ["H", 0.1667, 0.6667, 0.2458], ["H", 0.3333, 0.0, 0.2458], ["H", 0.1667, 0.1667, 0.2458], ["H", 0.3333, 0.5, 0.2458], ["H", 0.5, 0.8333, 0.2458], ["H", 0.5, 0.3333, 0.2458], ["H", 0.6667, 0.6667, 0.2458], ["H", 0.8333, 0.0, 0.2458], ["H", 0.6667, 0.1667, 0.2458], ["H", 0.8333, 0.5, 0.2458], ["H", 0.0, 0.8333, 0.2458], ["H", 0.0, 0.3333, 0.2458], ["O", 0.1833, 0.8341, 0.9659], ["Mg", 0.0271, 0.3213, 0.9398], ["O", 0.2579, 0.5586, 0.7263], ["O", 0.9891, 0.6591, 0.6478], ["Ge", 0.9797, 0.8289, 0.8744], ["Ge", 0.8399, 0.5061, 0.7683], ["O", 0.7438, 0.7059, 0.6973], ["O", 0.1684, 0.4686, 0.6557], ["O", 0.2669, 0.7357, 0.6542], ["O", 0.979, 0.4885, 0.6064], ["O", 0.4847, 0.5919, 0.8645], ["Ge", 0.3114, 0.5075, 0.8777], ["O", 0.0411, 0.4804, 0.9109], ["Ge", 0.465, 0.5069, 0.9291], ["Ge", 0.4002, 0.1794, 0.9305], ["O", 0.0384, 0.7821, 0.8412], ["O", 0.2188, 0.2498, 0.6564], ["O", 0.3967, 0.8727, 0.8242], ["O", 0.1841, 0.8607, 0.7877], ["O", 0.7968, 0.2205, 0.9068], ["Ge", 0.0149, 0.8059, 0.8063], ["O", 0.9409, 0.9119, 0.7975], ["O", 0.7868, 0.4772, 0.917], ["O", 0.4931, 0.4862, 0.6068], ["O", 0.1217, 0.055, 0.7508], ["Ge", 0.6781, 0.7401, 0.6659], ["O", 0.167, 0.3354, 0.9656], ["Ge", 0.3312, 0.8243, 0.9517], ["Ge", 0.8418, 0.003, 0.6235], ["Ge", 0.0882, 0.581, 0.6612], ["Ge", 0.2757, 0.7585, 0.7989], ["O", 0.9903, 0.994, 0.6059], ["O", 0.5647, 0.8162, 0.6659], ["O", 0.9332, 0.8737, 0.913], ["O", 0.8472, 0.3615, 0.7936], ["O", 0.8413, 0.1851, 0.9642], ["O", 0.3098, 0.5035, 0.9149], ["Ge", 0.3, 0.1613, 0.6415], ["Ge", 0.0653, 0.0277, 0.93], ["Ge", 0.1625, 0.6626, 0.8972], ["O", 0.8672, 0.4277, 0.8598], ["O", 0.9981, 0.9948, 0.9642], ["O", 0.9336, 0.1398, 0.6508], ["Ge", 0.8248, 0.2771, 0.6885], ["Mg", 0.6642, 0.1362, 0.9431], ["Ge", 0.8649, 0.405, 0.8941], ["O", 0.0468, 0.6026, 0.6969], ["O", 0.6212, 0.0845, 0.8575], ["O", 0.6792, 0.3372, 0.9663], ["O", 0.0456, 0.7279, 0.8932], ["O", 0.6835, 0.8547, 0.607], ["O", 0.8908, 0.3941, 0.659], ["O", 0.8101, 0.907, 0.7454], ["O", 0.7159, 0.091, 0.6897], ["Mg", 0.0093, 0.8389, 0.6291], ["Mg", 0.2713, 0.0162, 0.7562], ["O", 0.7241, 0.3491, 0.7066], ["O", 0.2116, 0.9763, 0.6487], ["Ge", 0.5572, 0.4443, 0.6369], ["O", 0.3129, 0.7903, 0.9164], ["O", 0.4899, 0.9789, 0.9663], ["O", 0.8288, 0.1445, 0.6053], ["O", 0.5032, 0.5113, 0.9648], ["Mg", 0.3798, 0.6341, 0.6426], ["Mg", 0.7665, 0.7868, 0.939], ["O", 0.1713, 0.8322, 0.6063], ["Ge", 0.7292, 0.7287, 0.7347], ["Mg", 0.9588, 0.5025, 0.8247], ["Ge", 0.4139, 0.7166, 0.738], ["Ge", 0.644, 0.7528, 0.8758], ["O", 0.6801, 0.3719, 0.6078], ["O", 0.2139, 0.3312, 0.8644], ["O", 0.4567, 0.8599, 0.7149], ["O", 0.5229, 0.5731, 0.6562], ["O", 0.981, 0.3235, 0.7089], ["O", 0.227, 0.0482, 0.9188], ["Ge", 0.6185, 0.2453, 0.7378], ["Mg", 0.8248, 0.5653, 0.6944], ["O", 0.3425, 0.6666, 0.6061], ["O", 0.4647, 0.9814, 0.608], ["O", 0.8376, 0.8598, 0.6487], ["O", 0.1511, 0.5929, 0.8094], ["O", 0.4761, 0.2764, 0.6531], ["O", 0.3321, 0.6753, 0.9668], ["Ge", 0.8262, 0.4978, 0.9521], ["O", 0.8914, 0.6193, 0.7981], ["O", 0.825, 0.6529, 0.9652], ["O", 0.0513, 0.1744, 0.914], ["O", 0.4557, 0.0049, 0.6612], ["O", 0.9822, 0.4993, 0.9656], ["O", 0.3229, 0.167, 0.6055], ["O", 0.8509, 0.6661, 0.6055], ["O", 0.4408, 0.1249, 0.7348], ["Ge", 0.0743, 0.4988, 0.7231], ["O", 0.9127, 0.1539, 0.862], ["O", 0.5423, 0.6585, 0.7398], ["O", 0.952, 0.1664, 0.7771], ["O", 0.233, 0.6146, 0.869], ["O", 0.7937, 0.7334, 0.8672], ["O", 0.6506, 0.8507, 0.8434], ["Ge", 0.0965, 0.2918, 0.6408], ["O", 0.614, 0.6574, 0.9139], ["Ge", 0.5818, 0.9559, 0.8305], ["Ge", 0.54, 0.9481, 0.6838], ["Ge", 0.9651, 0.0156, 0.7667], ["O", 0.6728, 0.8406, 0.9658], ["O", 0.5137, 0.1221, 0.9203], ["Ge", 0.7474, 0.0816, 0.88], ["O", 0.0007, 0.5335, 0.752], ["O", 0.0843, 0.0196, 0.8667], ["O", 0.7299, 0.5228, 0.6525], ["O", 0.6666, 0.0428, 0.7997], ["O", 0.3513, 0.1749, 0.9661], ["O", 0.3822, 0.7818, 0.7688], ["O", 0.448, 0.3472, 0.916], ["Ge", 0.0698, 0.1686, 0.8763], ["Ge", 0.8479, 0.5141, 0.6253], ["O", 0.6548, 0.3856, 0.7614], ["Ge", 0.8009, 0.1882, 0.7812], ["Ge", 0.3226, 0.8986, 0.6335], ["O", 0.7276, 0.1725, 0.7477], ["O", 0.1533, 0.3274, 0.6063], ["O", 0.6901, 0.9163, 0.8975], ["O", 0.8255, 0.6373, 0.7409]]}, "definitions": "The barrier for holes is the channel's valence edge less the insulator's, and that for electrons is the insulator's conduction edge less the channel's. By our own rule, the glass's valence edge passes over one filled level for every 20 anions, which in oxides usually puts it 0.2 to 0.7 eV under the highest, and with nitrogen can put it further. Its conduction edge passes over up to as many empty levels that are spread over fewer than ten atoms.", "run_times": ["r²SCAN and HSE06 on the channel's crystal (8 atoms): 8 s on 16 vCPUs (Intel Xeon).", "melt, quench and vibrations of the glass with PET-MAD, 6 runs (112 atoms): 919 to 2,977 s each on 4 vCPUs (AMD EPYC, Intel Xeon).", "r²SCAN relaxation of the glass in the DFT code, 6 runs (112 atoms): 230 to 579 s each on 16 vCPUs (AMD EPYC, Intel Xeon).", "levels of the glass in the DFT code, once with HSE06 and twice with dielectric-dependent PBE0, 6 runs (112 atoms): 541 to 1,096 s each on 16 vCPUs (Intel Xeon).", "melt and quench of the insulator on the channel with PET-MAD, 10 runs (292 atoms): 1,244 to 2,317 s each on 16 vCPUs (AMD EPYC).", "r²SCAN relaxation of the stack in the DFT code, 10 runs (388 atoms): 283 to 637 s each on 16 vCPUs (AMD EPYC, Intel Xeon)."]}